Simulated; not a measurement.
{"formula": "La2FeIr4P3", "space_group": "P-4m2", "property": "Bader charges", "method": {"name": "r²SCAN, with Bader's analysis of the density", "program": "our DFT code", "known_error": "In our tests on over 100 crystals, our DFT code's and VASP's mean charges of an element differed by 0.01 e in the median, and by about 0.3 e at most, in perchlorates, where our DFT code's match a calculation with all the electrons."}, "notes": ["Sites are numbered by element in the order of the structure's list, and are given only where an element's atoms differ by 0.05 e or more.", "A Bader charge is not an oxidation state: in a salt it's usually smaller, and in an alloy it also counts how the atoms share the space.", "Our own script averages the atoms' charges, and gives any maximum of the density on a bond between two like atoms of a non-metal or metalloid to those atoms.", "Electrons between the atoms, as in an electride, count as an atom's unless the density has a maximum there.", "The values leave out spin–orbit coupling.", "The remaining notes are on the crystal's structure and ground state.", "r²SCAN puts the magnetic metals Cr, Fe and Co too low in energy beside many of their compounds, so one that has been made can seem unstable, most of all where that element is among its competing phases.", "r²SCAN can give a metal moments that are too large, or that the real one lacks, and can choose the wrong order."], "values": {"mean_charges_e": {"La": 1.59, "Fe": 0.54, "Ir": -0.72, "P": -0.29}, "charges_of_unlike_sites_e": {"Ir1": -0.46, "Ir2": -0.45, "Ir3": -0.97, "P1": -0.35, "P2": -0.25}, "mean_basin_volumes_Å3": {"La": 18.9, "Fe": 11.0, "Ir": 19.4, "P": 14.7}}, "structure": {"cell": {"a": 4.138, "c": 9.948}, "sites": [["La", "2g", 0, 0.5, 0.246], ["Fe", "1a", 0, 0, 0], ["Ir", "1c", 0.5, 0.5, 0.5], ["Ir", "1d", 0, 0, 0.5], ["Ir", "2g", 0, 0.5, 0.8736], ["P", "1b", 0.5, 0.5, 0], ["P", "2g", 0, 0.5, 0.6362]], "relaxed_in": "r²SCAN", "starting_structure": "a calculated one from the Alexandria database"}, "ground_state": {"method": "r²SCAN", "program": "our DFT code", "energy_above_hull_meV_per_atom": 49, "magnetic_order": "antiferromagnetic"}, "run_times": {"this_property": ["Our DFT code, r²SCAN single point with Bader charges (20 atoms, 288 k-points, spin-polarised): 83 s on 16 vCPUs (AMD EPYC)."]}}